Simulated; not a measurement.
{"film": "amorphous In–Ga–Zn oxide (In:Ga:Zn = 3:2:1)", "defect": "one added H", "method": "Plane-wave PAW DFT in VASP 6.6.1, with the potentials In_d, Ga_d_GW, Zn, O and H, at 450 eV, in a periodic amorphous cell of about 72 metal atoms, made self-consistent at the one k-point (¼, ¼, ¼). Each run begins with a rough one in PBEsol, which in a charged cell gives a BRMIX warning, as it starts from neutral atoms. Every run is a single point at a structure that r²SCAN relaxed in our DFT code, in a cell that a learned potential had quenched. A defect's structure is a minimum from a search about one site. It needn't be the lowest there, nor its charge the stable one. The cell has one defect for about 100 O, and a uniform background cancels any charge. Its O are matched to the perfect film's by the least movement, which also names any vacant site, and a distance from the defect is from the nearest of that site and its H. r²SCAN and LAK are meta-GGAs, and HSE06 is a screened hybrid. A quadrupole coupling, as NMR sees it, is C_Q = eQV_zz/h, where V_zz is the largest principal value in size of the electric field gradient at the nucleus, with the atoms at rest and no spin. η is that tensor's asymmetry, from 0 to 1, and near 1 the sign of C_Q means little. Q is 2.85783 for ²H, −25.58 for ¹⁷O, 772 for ¹¹⁵In, 107 for ⁷¹Ga and 122 for ⁶⁷Zn, in mb (Pyykkö, Mol. Phys. 116, 1328, 2018), the last good to 8%. The cores are frozen, so their polarisation is left out. The atoms described are any H, any hydroxyl's O, the nearest metal to any H on metal and, where electrons are trapped, the nearby metal or pair of metals whose spheres gain most s electrons in r²SCAN. Beside an H, those must also match the metals that hold the electrons in our DFT code. If that leaves no O or no metal, the most changed one is added, which is that within 4 Å whose 1s level the defect moves most, up or down. In, Ga and Zn count as bonded to O within 2.65, 2.35 and 2.5 Å, and to H within 2.45, 2.2 and 2.25, and H to O within 1.3.", "film's_making": "The film is modelled by 8 cubic, periodic and stoichiometric cells of 174 atoms, with no surface and no hydrogen of their own. A learned potential cooled each from a melt, at 10 K/ps from 1,900 to 700 K, at no pressure. r²SCAN relaxed the cells to zero pressure, though a cube keeps a shear stress of about 1 GPa, and aged them: it put a vacancy (neutral, and +2) or a proton at each O, or a hydride beside each metal atom, relaxed, undid that and relaxed again, and kept any form that was over 0.04 eV lower with no O–O or metal–metal bond. A wider search can still find lower ones. A sputtered or ALD film isn't made so, and its structure may differ.", "known_errors": "Against PySCF's r²SCAN with all electrons in 11 small molecules, the gradients at In, Ga and Zn were on average 10 to 12% too small with the usual potentials, and 2 to 4% with semicore ones, which free the next s and p shells. With either they were about 4% too small at O, and 3% too large at H. In four cells of amorphous InGaZnO₄, semicore potentials raised In's by 10%, Ga's by 9% and Zn's by 4%. No value here is corrected for that. In five defects' cells with the usual potentials, a cutoff of 600 eV or four k-points moved an element's in r²SCAN by under 1% on average. No larger cell was tried, and no second code has repeated a film.", "lab_check": "Against seven measured couplings of Zn, Ga and O in crystalline oxides and hydroxides, r²SCAN's median miss was 20%, which misses our bar of 15%, LAK's 20% and HSE06's 18%. r²SCAN's were 20 to 26% too small at three Ga, 43% at the one Zn, and up to 17% too large at three O. With semicore potentials, which we tried afterwards, its median miss was 18%. We found none at In or H, or in a film.", "series": "Quadrupole couplings: added H atoms in amorphous In–Ga–Zn oxide (In:Ga:Zn = 3:2:1)", "cell": {"name": "cell 5, site 117", "atoms_with_no_defect": "In36 Ga24 Zn12 O102", "side_Å": 12.98, "film's_density_g/cm³": 6.15}, "charge": "+1", "hydrogen_is": "a hydroxyl", "atoms_within_4_Å_of_the_defect_or_described_below,_by_their_numbers_in_this_cell,_xyz_in_Å": "H 174: 0.00 0.00 0.00; O 85: 0.69 -0.48 0.50; O 130: -1.50 0.95 -0.30; Ga 45: -1.25 1.42 1.58; In 0: 1.93 0.86 1.58; O 83: 0.94 0.84 -2.37; In 30: -1.09 0.46 -2.46; In 29: -0.16 -1.53 2.31; In 11: -2.60 -0.99 0.31; O 74: -1.80 -0.18 2.20; Ga 47: 2.69 -0.48 -0.97; O 104: -1.14 -2.60 0.62; O 91: 1.64 -1.86 -1.59; Zn 67: 0.22 -2.87 -0.77; O 102: 0.33 2.25 1.96; O 120: -2.23 -1.13 -1.79; O 117: 2.77 1.32 -0.44; Zn 70: 1.40 2.49 -1.35; O 143: 1.23 -0.15 3.26; O 172: -0.20 3.44 -0.64; O 113: 3.35 -0.94 0.75; In 17: -2.32 2.90 -0.78", "about_this_form": ["A wider search in r²SCAN has since found a lower form at this site and charge."], "nuclei": [{"nucleus": "²H of atom 174", "is": "a hydroxyl's H", "neighbours_(and_how_many_O_each_metal_has)": "nearest O at 0.976 and 1.80 Å; its O has In at 2.12 Å (6 O), In at 2.26 Å (6 O)", "C_Q_MHz": {"r²SCAN": 0.253, "LAK": 0.252, "HSE06": 0.255}, "η": {"r²SCAN": 0.01, "LAK": 0.01, "HSE06": 0.01}}, {"nucleus": "¹⁷O of atom 85", "is": "a hydroxyl's O", "neighbours_(and_how_many_O_each_metal_has)": "In at 2.12 Å (6 O), In at 2.26 Å (6 O); H at 0.976 Å", "from_the_defect_Å": 0.98, "in_the_perfect_film": "Ga at 1.94 Å (5 O), Ga at 2.08 Å (6 O), In at 2.14 Å (6 O), In at 2.29 Å (6 O)", "moved_from_there_Å": 0.45, "in_the_perfect_film_in_r²SCAN": {"C_Q_MHz": -2.22, "η": 0.55}, "C_Q_MHz": {"r²SCAN": -5.76, "LAK": -6.09, "HSE06": -5.74}, "η": {"r²SCAN": 0.35, "LAK": 0.32, "HSE06": 0.37}}, {"nucleus": "⁷¹Ga of atom 45", "is": "the most changed metal within 4 Å", "neighbours": "O at 1.80, 1.82, 1.88 and 1.95 Å; nearest metal In at 2.98 Å", "from_the_defect_Å": 2.46, "in_the_perfect_film": "O at 1.91, 1.93, 1.94, 2.08, 2.08 and 2.16 Å; nearest metal In at 2.91 Å", "moved_from_there_Å": 0.63, "in_the_perfect_film_in_r²SCAN": {"C_Q_MHz": 16.0, "η": 0.86}, "C_Q_MHz": {"r²SCAN": 23.8, "LAK": 23.9, "HSE06": 24.7}, "η": {"r²SCAN": 0.94, "LAK": 0.93, "HSE06": 0.95}}], "other_atoms_within_4_Å": {"columns": "the atom (and its neighbours), its distance from the defect in Å, C_Q in MHz in the perfect film in r²SCAN, the same here in r²SCAN, LAK and HSE06, and η here in r²SCAN", "rows": ["O 130 (In3Ga) 1.80 2.70 3.23 3.05 3.39 0.71", "In 0 (6 O) 2.64 -209 236 232 245 0.66", "O 83 (InGaZn, was InGa2Zn) 2.69 2.83 -3.53 -3.38 -3.70 0.96", "In 30 (5 O) 2.73 286 215 212 228 0.94", "In 29 (6 O) 2.77 -222 -186 -184 -194 0.40", "In 11 (6 O) 2.80 129 172 172 180 0.48", "O 74 (In2Ga) 2.85 2.23 -2.72 -2.59 -2.76 0.70", "Ga 47 (4 O, was 5 O) 2.90 -28.6 -26.8 -27.1 -27.8 0.50", "O 104 (In3Zn) 2.90 1.82 1.05 0.95 1.18 0.18", "O 91 (Ga2Zn) 2.95 5.74 5.09 4.79 5.29 0.31", "Zn 67 (4 O) 2.98 21.6 23.2 23.6 23.5 0.65", "O 102 (In2GaZn) 3.00 2.80 3.84 3.67 4.00 0.86", "O 120 (In2Ga) 3.08 4.52 4.71 4.27 5.01 0.54", "O 117 (In2GaZn) 3.10 -2.74 2.49 2.45 2.54 0.88", "Zn 70 (5 O) 3.16 -12.2 -14.2 -14.5 -14.5 0.95", "O 143 (In2Ga) 3.49 4.22 4.73 4.41 4.96 0.72", "O 172 (In2Zn, was In2GaZn) 3.51 -1.95 4.10 3.83 4.26 0.42", "O 113 (In3Ga) 3.56 3.13 3.05 2.80 3.21 0.76", "In 17 (6 O) 3.79 -272 167 167 179 0.84"]}, "run_times": ["r²SCAN ground state, with core levels and field gradients, in VASP, 2 runs (174 to 175 atoms): 596 to 626 s each on 16 vCPUs (Intel Xeon).", "LAK ground state, with core levels and field gradients, in VASP (175 atoms): 1,042 s on 16 vCPUs (Intel Xeon).", "HSE06 ground state, with core levels and field gradients, in VASP (175 atoms): 3,528 s on 16 vCPUs (AMD EPYC)."]}